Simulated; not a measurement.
{"series": "Guests making the same hops into vacancies of amorphous Cu₅₀Ta₅₀, in which only the guest changes", "guest": "W", "host": "amorphous Cu₅₀Ta₅₀", "what": "One W atom on a site of Cu or Ta, hopping into a vacancy of that site's element beside it. A real glass needn't diffuse by vacancies, which can close up, above all when it's warm.", "method": "Plane-wave PAW DFT in our DFT code, in neutral cells at the host's own lattice, with a Gaussian smearing of 0.1 eV and no vibrational terms. r²SCAN relaxed the atoms to about 0.025 eV/Å, and ran climbing-image elastic bands to 0.06, at the one k-point (¼, ¼, ¼) and without the program's default test that a top has only one unstable direction. Its energies are single points with a search for lower electronic states, on a shifted 2×2×2 mesh, with a smooth cutoff centred on 510 eV, and are extrapolated to no smearing. PBEsol and RPBE have the same structures, scaled to the host's volume in that functional, with no relaxation or search of their own, so a very low barrier can come out negative. They start from r²SCAN's state, or for a foreign guest from V to Ni afresh, with a moment on it.", "search": "The learned potential PET-MAD-S 1.6 tried 24 random vacancies, each with up to three of its nearest like atoms. 12 stayed open at both ends of a hop with a barrier, and each took its easiest such hop. r²SCAN ran 10 of them for the host's own atom, and these are among those that it confirmed. So they aren't a fair sample of all its sites, and probably favour that atom over a guest. A guest starts from that atom's band. The potential also relaxed three bowed paths for it, and r²SCAN ran the lowest that went another way, if that was about as low. Other neighbours' hops, and the vacancy's way back round the guest, weren't tried.", "definitions": "The substitution energy is that of exchanging a host atom for the guest, with both elements as reservoirs. It and the binding count from any lower state to which the host relaxed once its atom was put back (host_settled_by_eV). A vacancy's formation energy is against its own element too. The binding is positive where the guest makes the vacancy cheaper to form. The barrier is the path's top over its start. The activation over the host's own atom is the guest's barrier, less that atom's on the same hop and less the binding. An element's reference is its crystal, relaxed in each functional: body-centred cubic W; face-centred cubic Cu; body-centred cubic Ta. A rate is (kT/h) exp(−barrier/kT), with that prefactor assumed, for a guest that is already at the start. It ignores the hop back, and so is no rate of diffusion. Neighbours lie within 0.45 Å of the sum of the two covalent radii. Charges and volumes are Bader's, and are null where the program warned of unstable basins at or beside the guest, and for Be, whose charges proved erratic. Moments are Hirshfeld's, and in a host that is otherwise no magnet a small one on the cell alone may be an artefact. atoms_near lists those within 3.6 Å of the guest, by their x, y and z from it in Å. band is at the one k-point, and gives each image's distance of the guest from its start in Å, and its energy in eV. Of the other bands, an unfinished one was usually stopped as too high, so its top is no saddle, and one to no well ends under 0.05 eV below its top. band's_warnings are the program's own codes. estimated_change_at_a_relaxed_volume_eV comes from the pressures and the bulk modulus, and isn't included in any value.", "lab_check": "This missed its check. In 14 cases in glasses of metals alone, changes between guests in the main method's mean activation over the host's own atom were set against those in measured activation energies of diffusion (Hahn et al., 1987; Dörner and Mehrer, 1991; Sharma et al., 1994; Faupel et al., 2003). They were off by a mean of 0.28 eV, or 99% of their measured size, and 3 of the 6 over 0.3 eV had the right sign. No barrier, binding, substitution energy or vacancy's energy was checked by itself.", "known_errors": "Sites differ, and one guest's barriers in one host scatter by a median 60% of their mean. A missed path leaves a barrier too high. Twice as many bowed paths from another seed moved 48 barriers by a mean of 0.000 eV (0.0% of their mean size). Going from the one k-point to the mesh moved 1309 barriers of voids and vacancies by a mean of 0.05 eV (5% of their mean size), and a 3×3×3 mesh then moved 16 voids' barriers by a mean of 0.02 eV (1% of their mean size). VASP's r²SCAN, on the same structures, differed from 23 barriers by a mean of 0.005 eV (0.5% of their mean size). The test of a top's order left 13 voids' barriers unchanged, 12 of them in metallic glasses. Three more, in trial cells of nitrides, gave no comparison, as the repeat found a lower start. No larger cell was tried.", "the_host": {"cells": "3 periodic cells with no surface, chosen from four or five for a low energy and no strong Bragg peak, though so small a cell can be partly ordered or demixed. Learned potentials quenched them from the melt (NEP89, under 1 GPa, at about 2 K/ps; PET-MAD-S 1.6 at about 50 K/ps). The learned PET-MAD-S 1.6 annealed each briefly and kept whichever of 550 or more local disturbances, swaps of unlike atoms among them, lowered it, and r²SCAN relaxed it to about zero stress. Such a glass can still settle further, and a deposited film can be more porous, less pure or crystalline.", "atoms_in_a_cell": {"Cu": 50, "Ta": 50}, "in_r²SCAN_without_spin": {"density_g_cm3": 13.54, "one_cell's_rough_bulk_modulus_GPa": 190, "states_at_the_Fermi_level_per_eV_and_atom": 0.66}}, "over_the_hops": {"on_Cu_sites": {"substitution_energy_eV": {"count": 2, "mean": {"r²SCAN": 0.72, "PBEsol": 0.67, "RPBE": 0.59}, "r²SCAN's_range": [0.61, 0.82], "r²SCAN's_standard_error": 0.1, "methods'_agreement_beyond_0.05_eV": {"on_each_member's_sign": {"agree": 2, "disagree": 0}, "on_each_pair's_order": {"agree": 1, "disagree": 0}}}, "binding_to_the_vacancy_eV": {"count": 1, "mean": {"r²SCAN": -0.12, "PBEsol": -0.11, "RPBE": -0.13}, "methods'_agreement_beyond_0.05_eV": {"on_each_member's_sign": {"agree": 1, "disagree": 0}}}, "barrier_eV": {"count": 1, "mean": {"r²SCAN": 1.22, "PBEsol": 1.13, "RPBE": 1.07}, "methods'_agreement_beyond_0.05_eV": {"on_each_member's_sign": {"agree": 1, "disagree": 0}}}, "activation_over_the_host's_own_atom_eV": {"count": 1, "mean": {"r²SCAN": 0.2, "PBEsol": 0.14, "RPBE": 0.23}, "methods'_agreement_beyond_0.05_eV": {"on_each_member's_sign": {"agree": 1, "disagree": 0}}}}, "on_Ta_sites": {"substitution_energy_eV": {"count": 2, "mean": {"r²SCAN": 0.33, "PBEsol": 0.29, "RPBE": 0.31}, "r²SCAN's_range": [0.27, 0.39], "r²SCAN's_standard_error": 0.06, "methods'_agreement_beyond_0.05_eV": {"on_each_member's_sign": {"agree": 2, "disagree": 0}, "on_each_pair's_order": {"agree": 1, "disagree": 0}}}, "binding_to_the_vacancy_eV": {"count": 2, "mean": {"r²SCAN": -0.38, "PBEsol": -0.37, "RPBE": -0.34}, "r²SCAN's_range": [-0.45, -0.3], "r²SCAN's_standard_error": 0.08, "methods'_agreement_beyond_0.05_eV": {"on_each_member's_sign": {"agree": 2, "disagree": 0}, "on_each_pair's_order": {"agree": 1, "disagree": 0}}}, "barrier_eV": {"count": 2, "mean": {"r²SCAN": 0.77, "PBEsol": 0.72, "RPBE": 0.71}, "r²SCAN's_range": [0.38, 1.16], "r²SCAN's_standard_error": 0.39, "methods'_agreement_beyond_0.05_eV": {"on_each_member's_sign": {"agree": 2, "disagree": 0}, "on_each_pair's_order": {"agree": 1, "disagree": 0}}}, "activation_over_the_host's_own_atom_eV": {"count": 2, "mean": {"r²SCAN": 0.73, "PBEsol": 0.7, "RPBE": 0.65}, "r²SCAN's_range": [0.46, 0.99], "r²SCAN's_standard_error": 0.26, "methods'_agreement_beyond_0.05_eV": {"on_each_member's_sign": {"agree": 2, "disagree": 0}, "on_each_pair's_order": {"agree": 1, "disagree": 0}}}}}, "hops": [{"hop": 1, "cell": 1, "between_sites_of": "Cu", "no_barrier": "From both sites the guest relaxed to within 1 Å of one place, so it makes no hop between them.", "no_binding": "The guest's places with and without the vacancy are 2.0 Å apart, so the difference between two sites would count as binding.", "doubts": ["At the start, the guest lies over 1 Å from its place in the hop of the host's own atom."], "substitution_energy_eV": {"r²SCAN": 0.61, "PBEsol": 0.58, "RPBE": 0.49}, "barrier_of_the_host's_own_atom_eV": {"r²SCAN": 0.41, "PBEsol": 0.36, "RPBE": 0.22}, "vacancy's_formation_energy_with_no_guest_eV": {"r²SCAN": 1.81, "PBEsol": 1.83, "RPBE": 1.63}, "in_r²SCAN": {"with_no_vacancy": {"distance_from_the_site_Å": 0.1, "neighbours": {"Cu": {"count": 5, "shortest_Å": 2.53, "mean_Å": 2.65}, "Ta": {"count": 8, "shortest_Å": 2.66, "mean_Å": 2.93}}, "charge_e": null, "moment_μB": 0.0}, "at_the_start": {"neighbours": {"Cu": {"count": 1, "shortest_Å": 3.06, "mean_Å": 3.06}, "Ta": {"count": 11, "shortest_Å": 2.56, "mean_Å": 2.99}}, "charge_e": -0.77, "volume_Å³": 21.1, "moment_μB": 0.0, "atoms_near": "Ta 2.18 -0.80 1.09; Ta -2.43 1.12 -0.48; Ta -0.74 2.24 1.52; Ta 1.91 -0.28 -2.08; Ta 0.60 -2.62 -0.98; Ta -2.04 -0.23 2.11; Ta -2.27 -1.83 -0.48; Cu -0.57 1.75 -2.44; Ta -0.18 -2.50 1.80; Ta -1.16 -0.77 -2.80; Ta 2.69 1.90 0.11"}}}, {"hop": 2, "cell": 1, "between_sites_of": "Ta", "barrier_eV": {"r²SCAN": 1.16, "PBEsol": 1.09, "RPBE": 1.1}, "end_over_start_eV": {"r²SCAN": 0.25, "PBEsol": 0.27, "RPBE": 0.26}, "substitution_energy_eV": {"r²SCAN": 0.27, "PBEsol": 0.23, "RPBE": 0.26}, "binding_to_the_vacancy_eV": {"r²SCAN": -0.45, "PBEsol": -0.44, "RPBE": -0.43}, "activation_over_the_host's_own_atom_eV": {"r²SCAN": 0.99, "PBEsol": 0.96, "RPBE": 0.91}, "barrier_of_the_host's_own_atom_eV": {"r²SCAN": 0.62, "PBEsol": 0.58, "RPBE": 0.61}, "vacancy's_formation_energy_with_no_guest_eV": {"r²SCAN": 2.24, "PBEsol": 2.27, "RPBE": 2.0}, "log10_of_the_hop's_rate_per_s": {"100 °C": {"r²SCAN": -2.8, "PBEsol": -1.9, "RPBE": -1.9, "spread": 0.9}, "400 °C": {"r²SCAN": 4.4, "PBEsol": 5.0, "RPBE": 4.9, "spread": 0.6}}, "in_r²SCAN": {"with_no_vacancy": {"distance_from_the_site_Å": 0.0, "neighbours": {"Cu": {"count": 4, "shortest_Å": 2.63, "mean_Å": 2.71}, "Ta": {"count": 10, "shortest_Å": 2.54, "mean_Å": 3.01}}, "charge_e": -0.37, "volume_Å³": 18.4, "moment_μB": 0.0}, "at_the_start": {"neighbours": {"Cu": {"count": 4, "shortest_Å": 2.66, "mean_Å": 2.7}, "Ta": {"count": 9, "shortest_Å": 2.68, "mean_Å": 3.07}}, "charge_e": -0.12, "volume_Å³": 20.0, "moment_μB": 0.0, "atoms_near": "Cu 0.92 -2.09 1.38; Ta 1.35 2.31 0.17; Cu -0.99 -0.82 2.37; Cu -0.03 1.54 -2.23; Cu -0.10 -0.82 -2.58; Ta -2.85 0.39 0.76; Ta -2.40 0.29 -1.77; Ta 1.82 -2.22 -1.06; Ta -1.37 2.74 -0.19; Ta -0.72 1.89 2.31; Ta 1.51 0.17 2.71; Ta 2.46 0.53 -2.10; Ta 3.34 -0.03 0.56"}, "at_the_top": {"neighbours": {"Cu": {"count": 6, "shortest_Å": 2.56, "mean_Å": 2.95}, "Ta": {"count": 8, "shortest_Å": 2.74, "mean_Å": 3.26}}, "charge_e": 0.08, "volume_Å³": 20.8, "moment_μB": 0.0, "atoms_near": "Cu 0.66 0.14 -2.47; Cu 1.74 -1.10 1.69; Cu -0.16 0.15 2.67; Ta -1.74 1.37 -1.61; Ta -2.14 1.37 1.03; Ta 2.59 -1.13 -0.77; Cu 0.79 2.37 -1.87; Ta 0.59 -3.18 0.19; Cu -1.48 -2.69 -1.27; Cu -0.35 -2.26 2.44; Ta -3.21 -0.90 -0.63; Cu -2.38 -0.84 2.34"}, "moving_most_across_the_top": "the guest", "at_the_end": {"neighbours": {"Cu": {"count": 7, "shortest_Å": 2.62, "mean_Å": 2.9}, "Ta": {"count": 7, "shortest_Å": 2.7, "mean_Å": 3.0}}, "charge_e": -0.08, "volume_Å³": 19.7, "moment_μB": 0.0}, "jump_Å": 2.23, "neighbours_left_behind": 7, "other_atoms_that_moved_over_1_Å": [], "band": [[0.0, 0.0], [0.2, 0.14], [0.8, 0.75], [1.3, 1.18], [1.7, 0.89], [2.1, 0.31], [2.2, 0.2]], "moved_with_spin": false, "rise_in_the_cell's_pressure_from_start_to_top_GPa": -0.15, "estimated_change_at_a_relaxed_volume_eV": {"barrier": -0.01}}}, {"hop": 3, "cell": 2, "between_sites_of": "Ta", "doubts": ["Some of these results are doubtful; see the notes after them."], "barrier_eV": {"r²SCAN": 0.38, "PBEsol": 0.34, "RPBE": 0.33}, "end_over_start_eV": {"r²SCAN": -0.49, "PBEsol": -0.45, "RPBE": -0.49}, "substitution_energy_eV": {"r²SCAN": 0.39, "PBEsol": 0.35, "RPBE": 0.36}, "binding_to_the_vacancy_eV": {"r²SCAN": -0.3, "PBEsol": -0.29, "RPBE": -0.26}, "activation_over_the_host's_own_atom_eV": {"r²SCAN": 0.46, "PBEsol": 0.45, "RPBE": 0.39}, "barrier_of_the_host's_own_atom_eV": {"r²SCAN": 0.22, "PBEsol": 0.18, "RPBE": 0.2}, "vacancy's_formation_energy_with_no_guest_eV": {"r²SCAN": 2.41, "PBEsol": 2.34, "RPBE": 2.19}, "log10_of_the_hop's_rate_per_s": {"100 °C": {"r²SCAN": 7.8, "PBEsol": 8.2, "RPBE": 8.4, "spread": 0.6}, "400 °C": {"r²SCAN": 10.3, "PBEsol": 10.6, "RPBE": 10.7, "spread": 0.4}}, "in_r²SCAN": {"with_no_vacancy": {"distance_from_the_site_Å": 0.1, "neighbours": {"Cu": {"count": 6, "shortest_Å": 2.52, "mean_Å": 2.72}, "Ta": {"count": 7, "shortest_Å": 2.71, "mean_Å": 2.96}}, "charge_e": -0.38, "volume_Å³": 18.6, "moment_μB": 0.0}, "at_the_start": {"neighbours": {"Cu": {"count": 7, "shortest_Å": 2.56, "mean_Å": 2.85}, "Ta": {"count": 5, "shortest_Å": 2.73, "mean_Å": 2.83}}, "charge_e": -0.23, "volume_Å³": 19.7, "moment_μB": 0.0, "atoms_near": "Cu 0.73 -1.39 2.02; Cu 0.73 1.08 2.28; Cu 2.22 0.82 -1.25; Cu -1.98 1.76 -0.58; Ta -0.45 -2.68 -0.17; Ta -2.05 -0.53 -1.84; Ta 0.67 -1.29 -2.42; Ta 0.57 2.81 0.08; Ta 0.07 1.54 -2.47; Cu -1.53 1.80 1.72; Cu 2.85 -0.78 0.84; Cu 2.78 1.64 1.03"}, "at_the_top": {"neighbours": {"Cu": {"count": 5, "shortest_Å": 2.55, "mean_Å": 2.68}, "Ta": {"count": 8, "shortest_Å": 2.61, "mean_Å": 3.13}}, "charge_e": -0.13, "volume_Å³": 19.6, "moment_μB": 0.0, "atoms_near": "Cu 1.51 -1.15 1.70; Cu -1.30 2.05 -0.90; Ta -1.38 -0.31 -2.19; Ta 0.29 -2.62 -0.44; Cu 1.39 1.27 1.91; Cu -0.84 2.15 1.43; Cu 2.60 0.60 -0.98; Ta -2.48 -1.86 -0.07; Ta 1.29 -1.13 -2.65; Ta 1.27 2.99 -0.17; Ta 0.88 1.71 -2.68; Ta -0.89 -2.30 2.27"}, "moving_most_across_the_top": "the guest", "at_the_end": {"neighbours": {"Cu": {"count": 6, "shortest_Å": 2.62, "mean_Å": 2.89}, "Ta": {"count": 7, "shortest_Å": 2.64, "mean_Å": 2.96}}, "charge_e": -0.33, "volume_Å³": 20.0, "moment_μB": 0.0}, "jump_Å": 2.08, "neighbours_left_behind": 6, "other_atoms_that_moved_over_1_Å": [], "band": [[0.0, 0.0], [0.5, 0.22], [0.8, 0.31], [1.8, -0.5], [2.2, -1.04], [2.1, -0.56], [2.1, -0.54]], "band's_warnings": ["neb_end_point"], "moved_with_spin": false, "rise_in_the_cell's_pressure_from_start_to_top_GPa": 0.01, "estimated_change_at_a_relaxed_volume_eV": {"barrier": 0.0}}, "notes_on_the_results": {"doubts": ["Between its ends the band dips 0.5 eV below both, so the barrier isn't that of leaving the lowest state on the way."]}}, {"hop": 4, "cell": 3, "between_sites_of": "Cu", "barrier_eV": {"r²SCAN": 1.22, "PBEsol": 1.13, "RPBE": 1.07}, "end_over_start_eV": {"r²SCAN": 0.28, "PBEsol": 0.31, "RPBE": 0.18}, "substitution_energy_eV": {"r²SCAN": 0.82, "PBEsol": 0.77, "RPBE": 0.69}, "binding_to_the_vacancy_eV": {"r²SCAN": -0.12, "PBEsol": -0.11, "RPBE": -0.13}, "activation_over_the_host's_own_atom_eV": {"r²SCAN": 0.2, "PBEsol": 0.14, "RPBE": 0.23}, "barrier_of_the_host's_own_atom_eV": {"r²SCAN": 1.14, "PBEsol": 1.1, "RPBE": 0.97}, "vacancy's_formation_energy_with_no_guest_eV": {"r²SCAN": 0.45, "PBEsol": 0.48, "RPBE": 0.47}, "log10_of_the_hop's_rate_per_s": {"100 °C": {"r²SCAN": -3.6, "PBEsol": -2.4, "RPBE": -1.5, "spread": 2.1}, "400 °C": {"r²SCAN": 4.0, "PBEsol": 4.7, "RPBE": 5.2, "spread": 1.2}}, "in_r²SCAN": {"with_no_vacancy": {"distance_from_the_site_Å": 0.1, "neighbours": {"Cu": {"count": 6, "shortest_Å": 2.51, "mean_Å": 2.67}, "Ta": {"count": 6, "shortest_Å": 2.57, "mean_Å": 2.77}}, "charge_e": -0.43, "volume_Å³": 17.2, "moment_μB": 0.0}, "at_the_start": {"neighbours": {"Cu": {"count": 5, "shortest_Å": 2.49, "mean_Å": 2.65}, "Ta": {"count": 6, "shortest_Å": 2.59, "mean_Å": 2.74}}, "charge_e": -0.56, "volume_Å³": 17.8, "moment_μB": 0.0, "atoms_near": "Cu -0.84 0.51 -2.29; Ta 1.61 -1.42 1.44; Cu 1.27 1.49 1.69; Cu 1.38 2.06 -0.78; Ta -1.24 0.07 2.29; Ta 1.35 -1.04 -1.97; Ta -1.13 2.42 -0.04; Cu -1.18 -2.23 0.96; Ta -2.65 -0.21 -0.48; Cu -1.07 -2.25 -1.46; Ta 3.27 0.30 -0.03"}, "at_the_top": {"neighbours": {"Cu": {"count": 5, "shortest_Å": 2.5, "mean_Å": 2.83}, "Ta": {"count": 8, "shortest_Å": 2.45, "mean_Å": 3.02}}, "charge_e": -0.31, "volume_Å³": 19.3, "moment_μB": 0.0, "atoms_near": "Ta 1.35 0.93 -1.83; Cu -1.96 -1.14 -1.05; Cu -1.72 -1.08 1.50; Ta 1.18 -0.03 2.28; Cu -1.02 1.92 -1.48; Ta 2.57 -1.16 -0.12; Cu -0.74 -0.27 -3.04; Ta -2.97 1.12 -0.03; Ta 0.21 -3.00 1.08; Ta -1.52 1.29 2.51; Ta 2.85 1.60 0.65; Cu 0.96 3.20 -0.34; Ta 0.21 -2.83 -1.97; Cu 0.85 2.75 2.08"}, "moving_most_across_the_top": "the guest", "at_the_end": {"neighbours": {"Cu": {"count": 4, "shortest_Å": 2.58, "mean_Å": 2.83}, "Ta": {"count": 8, "shortest_Å": 2.59, "mean_Å": 2.88}}, "charge_e": -0.61, "volume_Å³": 19.3, "moment_μB": 0.0}, "jump_Å": 3.05, "neighbours_left_behind": 7, "other_atoms_that_moved_over_1_Å": [], "band": [[0.0, 0.0], [0.2, 0.1], [0.6, 0.4], [1.4, 1.2], [2.0, 0.98], [2.6, 0.56], [2.9, 0.38], [3.0, 0.32]], "moved_with_spin": false, "rise_in_the_cell's_pressure_from_start_to_top_GPa": 0.07, "estimated_change_at_a_relaxed_volume_eV": {"barrier": 0.0}}}], "run_times": ["r²SCAN relaxations and elastic bands in our DFT code, for a hop into a vacancy, 6 runs (99 atoms): 25 to 36 s each on one H200.", "searches for lower electronic states, and single points in r²SCAN, PBEsol and RPBE, in our DFT code, 10 runs (99 to 100 atoms): 47 to 163 s each on one H200.", "a search for paths on the learned potential PET-MAD-S 1.6, 4 runs (99 atoms): 578 to 934 s each on 4 vCPUs (AMD EPYC).", "r²SCAN relaxations and elastic bands in our DFT code, for a hop into a vacancy (99 atoms): 387 s on 16 vCPUs (AMD EPYC).", "r²SCAN relaxations in our DFT code, of a guest on the host's site, 4 runs (100 atoms): 221 to 304 s each on 8 vCPUs (AMD EPYC).", "searches for lower electronic states, and single points in r²SCAN, PBEsol and RPBE, in our DFT code, 4 runs (100 atoms): 1,356 to 2,223 s each on 16 vCPUs (AMD EPYC, Intel Xeon).", "r²SCAN relaxations and elastic bands in our DFT code, for a hop into a vacancy (99 atoms): 32 s on one H100.", "r²SCAN relaxation of an element's crystal in our DFT code, 3 runs (1 atoms): 9 to 11 s each on 8 vCPUs (AMD EPYC).", "PBEsol relaxation of an element's crystal in our DFT code, 3 runs (1 atoms): 7 to 8 s each on 8 vCPUs (AMD EPYC).", "RPBE relaxation of an element's crystal in our DFT code, 3 runs (1 atoms): 8 to 9 s each on 8 vCPUs (AMD EPYC).", "searches for lower electronic states, and single points in r²SCAN, PBEsol and RPBE, in our DFT code (100 atoms): 58 s on one H100."]}